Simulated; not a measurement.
{"formula": "CaCuZnSn2", "space_group": "I-4m2", "property": "Bader charges", "method": {"name": "r²SCAN, with Bader's analysis of the density", "program": "our DFT code", "known_error": "In our tests on over 100 crystals, our DFT code's and VASP's mean charges of an element differed by 0.01 e in the median, and by about 0.3 e at most, in perchlorates, where our DFT code's match a calculation with all the electrons."}, "notes": ["A Bader charge is not an oxidation state: in a salt it's usually smaller, and in an alloy it also counts how the atoms share the space.", "Our own script averages the atoms' charges, and gives any maximum of the density on a bond between two like atoms of a non-metal or metalloid to those atoms.", "Electrons between the atoms, as in an electride, count as an atom's unless the density has a maximum there.", "The values leave out spin–orbit coupling."], "structure": {"cell": {"a": 4.386, "c": 11.561}, "sites": [["Ca", "2a", 0, 0, 0], ["Cu", "2c", 0, 0.5, 0.25], ["Zn", "2d", 0, 0.5, 0.75], ["Sn", "4e", 0, 0, 0.3784]], "relaxed_in": "r²SCAN", "starting_structure": "a calculated one from the Alexandria database"}, "values": {"mean_charges_e": {"Ca": 1.42, "Cu": -0.22, "Zn": 0.03, "Sn": -0.61}, "mean_basin_volumes_Å3": {"Ca": 15.5, "Cu": 18.0, "Zn": 17.8, "Sn": 30.0}}, "ground_state": {"method": "r²SCAN", "program": "our DFT code", "energy_above_hull_meV_per_atom": 69, "magnetic_order": "none"}, "run_times": {"this_property": ["Our DFT code, r²SCAN single point with Bader charges (5 atoms, 864 k-points): 18 s on 4 vCPUs (AMD EPYC)."]}}